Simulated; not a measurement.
{"formula": "Y2ScCrS6", "space_group": "P2_1/c", "property": "relaxed structure and formation energy", "method": {"name": "r²SCAN", "program": "dft", "known_error": "On compounds other than oxides and halides in our tests, it missed measured formation enthalpies by 0.06 eV per atom and volumes by 1.6% on average. Its competing phases and elements may have used any of our builds. Put on one zero, their energies agreed within 0.13 meV per atom in nine of ten, but about one magnetic run in fifty ended in another state."}, "notes": ["A learned potential took the relaxation's first steps, and DFT finished it. No distortion of lower symmetry was looked for, except any that an order of spins or orbitals brings, so the crystal may be unstable against one.", "The hull is built from a list of measured and predicted phases of these elements, in the same method. Most of those were relaxed by a learned potential and then loosely by DFT, which in a few left the potential's cell as it was.", "In our tests the cohesive energies of 22 transition metals missed by 0.4 eV per atom on average, and a compound carries its elements' errors in proportion.", "A label such as S1 counts that element's sites, in the structure's order.", "Our list of phases has no other structure of this formula, so none was compared.", "Its gap is called direct or indirect in the zone of the magnetic cell, which is twice as large as the crystal's primitive cell and folds its bands.", "r²SCAN can choose the wrong magnetic order, or give one to a crystal that really has none."], "caution": "Some of these results are doubtful; see the notes after them.", "values": {"formation_energy_eV_per_atom": -2.001, "energy_above_hull_meV_per_atom": 18, "cohesive_energy_eV_per_atom": 5.35, "band_gap_eV": 1.49, "gap_is_direct": true, "least_direct_gap_eV": 1.49, "density_g_per_cm3": 3.85, "volume_Å3_per_atom": 20.14, "magnetic_order": "antiferromagnetic", "kind_of_order_is_decided_in_this_method": true, "net_moment_μB_per_formula_unit": 0.0, "dimensions_of_bonding": 3, "is_polar": false, "nearest_neighbours_Å": {"Cr–S": 2.41, "Sc–S": 2.54, "Y–S": 2.71}, "neighbours": {"Y": "8 S at 2.71 to 3.34 Å [1 more S at 3.87 Å]", "Sc": "6 S (2 at 2.54, 2 at 2.55 and 2 at 2.57 Å) [ScS₆ octahedron]", "Cr": "6 S (2 at 2.41, 2 at 2.42 and 2 at 2.44 Å) [CrS₆ octahedron]", "S1": "1 Cr at 2.42 Å, 1 Sc at 2.55 Å and 2 Y at 2.71 and 2.73 Å", "S2": "1 Cr at 2.41 Å, 1 Sc at 2.57 Å and 3 Y (1 at 2.76, 1 at 2.88 and 1 at 3.34 Å)", "S3": "1 Cr at 2.44 Å, 1 Sc at 2.54 Å and 3 Y (1 at 2.78, 1 at 2.89 and 1 at 3.20 Å)"}, "shortest_distances_of_other_pairs_Å": {"Y–Cr": 3.58, "Y–Sc": 3.63}, "lowest_mixture_of_other_formulas": [{"formula": "Y2S3", "space_group": "Ia-3", "share_of_atoms": 0.444, "formation_energy_eV_per_atom": -2.408, "structure_is_by_analogy": true}, {"formula": "ScCr3S6", "space_group": "C2/m", "share_of_atoms": 0.333, "formation_energy_eV_per_atom": -1.339, "structure_is_from": "our own calculations"}, {"formula": "YSc3S6", "space_group": "C2/m", "share_of_atoms": 0.222, "formation_energy_eV_per_atom": -2.26, "structure_is_from": "our own calculations"}], "energy_above_that_mixture_meV_per_atom": 18}, "structure": {"cell": {"a": 6.299, "b": 6.89, "c": 11.112, "beta": 123.37}, "sites": [["Y", "4e", 0.2931, 0.1009, 0.7538], ["Sc", "2a", 0, 0, 0], ["Cr", "2d", 0.5, 0, 0.5], ["S", "4e", 0.1251, 0.0384, 0.2591], ["S", "4e", 0.2491, 0.6801, 0.0642], ["S", "4e", 0.3929, 0.1928, 0.0634]], "relaxed_in": "r²SCAN", "before_relaxation": {"source": "a calculated one from the Alexandria database", "space_group": "P2_1/c", "cell": {"a": 6.303, "b": 6.901, "c": 11.088, "beta": 123.17}, "sites": [["Y", "4e", 0.2954, 0.103, 0.7543], ["Sc", "2a", 0, 0, 0], ["Cr", "2d", 0.5, 0, 0.5], ["S", "4e", 0.1259, 0.0365, 0.2601], ["S", "4e", 0.2482, 0.6795, 0.0639], ["S", "4e", 0.3935, 0.1928, 0.0628]]}}, "notes_on_the_results": {"notes": ["Through its 8 S, Y shares faces with 1 Sc and 1 Cr, edges with 4 Y, 2 Sc and 2 Cr, and corners with 6 Y, 1 Sc and 1 Cr. Through its 6 S, Sc shares faces with 2 Y, edges with 4 Y, and corners with 2 Y and 6 Cr. Through its 6 S, Cr shares faces with 2 Y, edges with 4 Y, and corners with 2 Y and 6 Sc.", "The formation energy is relative to hcp Y (ferromagnetic in r²SCAN, unlike the real metal; the moments lower that metal by about 40 meV per Y atom), hcp Sc (ferromagnetic in r²SCAN, unlike the real metal; the moments lower that metal by about 40 meV per Sc atom), antiferromagnetic bcc Cr and orthorhombic S₈.", "The Y₂S₃ in the mixture lies 9 meV per atom below a measured form, which is in space group P2_1/m (COD 4030479).", "Without a U, the gap in r²SCAN of a compound with moments on an open d shell can be several times too narrow."]}, "run_times": {"relaxation_and_ground_state": ["The learned potential PET-OMat, first guess at the structure, which DFT may not use (20 atoms): 9 s on 4 vCPUs (AMD EPYC).", "r²SCAN single point, 5 runs (20 atoms, 24 k-points): from 13 s (light settings) to 25 s (spin-polarised) on 4 vCPUs (AMD EPYC), summing to 95 s.", "r²SCAN single point, 11 runs (spin-polarised): from 9 s (20 atoms, 24 k-points, light settings) to 34 s (40 atoms, 48 k-points) on 16 vCPUs (AMD EPYC), summing to 3.6 min.", "r²SCAN relaxation (20 atoms, 24 k-points, spin-polarised, 5 steps): 16 s on 16 vCPUs (AMD EPYC).", "r²SCAN single point with band energies, 3 runs (40 atoms, 48 k-points, spin-polarised): from 50 s (bands at 8 k-points) to 1.9 min (bands at 59 k-points) on 16 vCPUs (AMD EPYC), summing to 3.8 min.", "Together these used 2.2 vCPU-hours."]}}